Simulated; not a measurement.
{"formula": "TmNi4Cd", "space_group": "F-43m", "property": "surface energy and work function", "of": {"face": "(1 0 0)", "terminations": ["Cd, with 2 Ni at 0.87 Å beneath it as cut", "2 Ni, with Tm at 0.86 Å beneath it as cut"]}, "method": {"name": "r²SCAN on a slab", "program": "our DFT code", "known_error": "In our r²SCAN tests, work functions were 0.2 eV too low on average and up to 0.7 (37 faces of 16 crystals), and five elements' mean surface energies within 21% of measurement; compounds' are untested."}, "notes": ["The slab has no spin, so any moment that Ni would take up at the face is left out.", "The surface stress is rough: in our test on one face of a metal, it went from 0.8 to 1.9 N/m with the mesh and the thickness.", "The cut breaks 25.1 Ni–Cd (2.86 Å), 16.7 Ni–Ni (2.46 Å), 16.7 Tm–Ni (2.87 Å) and 8.4 Tm–Cd (2.99 Å) bonds per nm², for the two new faces together.", "The slab's two sides differ, so its energy and stress are their means, and any pair of numbers is in the order of the terminations.", "The slab is bare and stoichiometric. A learned potential (PET-OMat) chose its cut and starting positions, from which r²SCAN relaxed it, with its middle held. A reconstruction may have been missed, and no other thickness was tried.", "The remaining notes are on the crystal's structure and ground state.", "Tm is calculated as trivalent, with its 4f electrons held in the core, so their moment and levels are left out. Its PAW file is pslibrary's, regenerated with an added f projector that was set by agreement with VASP."], "caution": "The crystal's structure or ground state is in some doubt; see the notes after the results.", "values": {"mean_surface_energy_J_per_m2": 2.05, "work_function_eV": [4.29, 4.38], "mean_tensile_surface_stress_averaged_over_directions_N_per_m": 1.6, "outer_atoms_move_out_from_slab_middle_A": [{"Cd": -0.01}, {"Ni": -0.15}]}, "structure": {"cell": {"a": 6.914}, "sites": [["Tm", "4a", 0, 0, 0], ["Ni", "16e", 0.6241, 0.6241, 0.6241], ["Cd", "4c", 0.25, 0.25, 0.25]], "relaxed_in": "r²SCAN", "starting_structure": "a calculated one from the Materials Project", "slab": {"atoms": 18, "thickness_A": 10.4, "surface_cell": {"a": 4.89, "b": 4.89, "gamma": 90.0}}}, "ground_state": {"method": "r²SCAN", "program": "our DFT code", "energy_above_hull_meV_per_atom": 0, "magnetic_order_without_4f_moments": "none", "kind_of_order_is_decided_in_this_method": false}, "notes_on_the_results": {"notes": ["Another cut of this face gives 1.98 J/m².", "The remaining notes are on the crystal's structure and ground state.", "A rougher run with a net moment of 1 μB held in the primitive cell lay 6.0 meV per atom lower, so a state with moments probably lies lower."]}, "run_times": {"this_property": ["The learned potential PET-OMat, first guess at the structure, which DFT may not use (6 atoms): 11 s on 4 vCPUs (AMD EPYC).", "The learned potential PET-OMat, screening and relaxations of candidate slabs, 3 runs (at most 96 atoms): from 35 s (1 face) to 2.9 min (7 faces) on 16 vCPUs (AMD EPYC), summing to 4.2 min.", "Our DFT code, r²SCAN relaxation in a fixed cell, 7 runs (cell with vacuum, 4 steps): from 17 s (18 atoms, 64 k-points) to 1.9 min (36 atoms, 40 k-points) on 16 vCPUs (AMD EPYC), summing to 7.0 min.", "Our DFT code, r²SCAN single point, 9 runs: from 23 s (18 atoms, 144 k-points, cell with vacuum) to 2.1 min (36 atoms, 84 k-points, cell with vacuum) on 16 vCPUs (AMD EPYC), summing to 11 min.", "Our DFT code, r²SCAN single point, 3 runs (6 atoms): from 96 s (2,448 k-points) to 2.0 min (2,592 k-points) on 4 vCPUs (AMD EPYC), summing to 5.4 min.", "Together these used 6.3 vCPU-hours.", "These runs were for 7 cuts of its faces together."]}}